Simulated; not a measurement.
{"formula": "In2GeTe6", "space_group": "C2/c", "property": "spin–orbit splittings at the band edges", "method": {"name": "r²SCAN with spin–orbit coupling", "program": "dft", "known_error": "In our tests on 11 semiconductors with no atom heavier than tellurium, r²SCAN's split-off energies were typically 5% under the measured ones (in Carrier and Wei, arXiv:cond-mat/0403409), while its gaps are usually too narrow, and its spin splittings have had only one test against measurement (Sakano et al., arXiv:1205.3005)."}, "notes": ["The bands, and so the gap, were made self-consistent with spin–orbit coupling, with no atom moved.", "The crystal has an inversion, which with time reversal keeps every level twofold, so no band's spins are split.", "Coordinates of k are in the reciprocal axes of the conventional cell.", "The remaining notes are on the crystal's structure and ground state.", "Without spin–orbit coupling, a narrow gap in r²SCAN+rVV10 of a compound of Sb, Te, Hg or Tl can be too wide as well as too narrow."], "structure": {"cell": {"a": 14.448, "b": 13.701, "c": 7.856, "beta": 119.39}, "sites": [["In", "8f", 0.2032, 0.1089, 0.453], ["Ge", "4e", 0, 0.3569, 0.25], ["Te", "8f", 0.082, 0.058, 0.6351], ["Te", "8f", 0.12, 0.4497, 0.5709], ["Te", "8f", 0.1386, 0.2649, 0.1845]], "relaxed_in": "r²SCAN+rVV10", "starting_structure": "a calculated one from the Alexandria database"}, "values": {"r²SCAN_gap_without_the_coupling_eV": 0.91, "r²SCAN_gap_with_the_coupling_eV": 0.91, "valence_top_at": "near k = (0.75, 0, 0.15)", "conduction_bottom_at": "near k = (0.58, 0, −0.29)", "valence_spin_splitting_meV": 0, "valence_spin_splitting_coefficient_α_eV_Å": 0, "conduction_spin_splitting_meV": 0, "conduction_spin_splitting_coefficient_α_eV_Å": 0}, "ground_state": {"method": "r²SCAN+rVV10", "program": "dft", "energy_above_hull_meV_per_atom": 119, "magnetic_order": "none"}, "notes_on_the_results": {"notes": ["Without the coupling, neither edge is a threefold level that lies clear of the other bands, so no split-off energy is given."]}, "run_times": {"this_property": ["r²SCAN single point (18 atoms, 18 k-points): 27 s on 4 vCPUs (AMD EPYC).", "r²SCAN single point (18 atoms, 75 k-points): 16 s on 16 vCPUs (AMD EPYC).", "r²SCAN single point with band energies, 3 runs (18 atoms, 36 k-points): from 13 s (bands at 15 k-points) to 37 s (bands at 84 k-points) on 16 vCPUs (AMD EPYC), summing to 77 s.", "r²SCAN+SOC single point with band energies (18 atoms, 24 k-points, with a search for the band edges over many further k-points): 51 s on 16 vCPUs (AMD EPYC).", "Together these used 40 vCPU-minutes."]}}